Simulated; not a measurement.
{"formula": "Ti2VSbN", "space_group": "Cmcm", "property": "plasma frequency and Fermi velocity", "method": {"name": "r²SCAN", "program": "The DFT code and BoltzTraP2 26.3.1", "known_error": "In our tests on 28 metals, its plasma frequencies missed the measured ones by 13% in the median and were mostly too high, most of all in the magnets Fe and FeSn, at 1.7 and 2.6 times the measured."}, "notes": ["BoltzTraP2 interpolated the bands from 1535 irreducible k-points. The sums over the Fermi surface are at 300 K, without spin–orbit coupling. The plasma frequency is Drude's, unscreened. All electrons are taken to have one mean free path λ, which isn't calculated. Correlations that make electrons heavier are left out.", "These are the figures of the magnetic order that is given, and can change much with that order.", "The remaining notes are on the crystal's structure and ground state.", "r²SCAN can give a metal moments that are too large, or that the real one lacks, and can choose the wrong order."], "structure": {"cell": {"a": 3.103, "b": 11.877, "c": 7.899}, "sites": [["Ti", "8f", 0, 0.3879, 0.0551], ["V", "4c", 0, 0.0374, 0.25], ["Sb", "4c", 0, 0.7337, 0.25], ["N", "4a", 0, 0, 0]], "relaxed_in": "r²SCAN", "starting_structure": "a calculated one, made by putting other elements into a structure from the Materials Project or the Crystallography Open Database and relaxing it with the learned potential PET-OMat"}, "values": {"plasma_frequency_eV": 1.92, "rms_fermi_velocity_1e5_m_per_s": 1.95, "resistivity_times_mean_free_path_1e-16_ohm_m2": 28.0, "lowest_plasma_frequency_eV": 1.5, "highest_plasma_frequency_eV": 2.19, "resistivity_times_mean_free_path_along_best_axis_1e-16_ohm_m2": 21.8, "resistivity_times_mean_free_path_along_worst_axis_1e-16_ohm_m2": 43.1}, "ground_state": {"method": "r²SCAN", "program": "dft", "energy_above_hull_meV_per_atom": 80, "magnetic_order": "antiferromagnetic"}, "notes_on_the_results": {"notes": ["The plasma frequency is 2.19 eV along c, 2.00 along a and 1.50 along b, with a root mean square of 1.92. On their own k-mesh, these sums have 0.54 states per eV and atom at the Fermi level.", "The resistivity times λ is 21.8 × 10⁻¹⁶ Ω m² along c, 26.4 along a and 43.1 along b, with a harmonic mean of 28.0."]}, "run_times": {"this_property": ["r²SCAN single point with band energies, 9 runs (20 atoms, 320 k-points, spin-polarised): from 59 s (bands at 84 k-points) to 1.9 min (bands at 511 k-points) on 16 vCPUs (AMD EPYC), summing to 15 min.", "BoltzTraP2, band interpolation and Boltzmann transport, 4 runs (20 atoms, 22 bands): from 5 s (84 irreducible k-points) to 23 s (1,535 irreducible k-points) on 4 vCPUs (AMD EPYC), summing to 43 s.", "Together these used 4.1 vCPU-hours."]}}